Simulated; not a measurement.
{"formula": "Ba2ZrF8", "space_group": "Pnma", "property": "electronic permittivity and Born charges", "method": {"name": "HSE06 perturbation theory, with the ions held, on the structure from r²SCAN", "program": "dft", "known_error": "In our tests of HSE06 on 19 crystals without moments, the electronic permittivity was typically 2% from the measured one, and at worst 35% too low."}, "notes": ["The indices and the reflectance, at normal incidence, hold well below the gap and above the vibrations, and the polarisability is by Clausius and Mossotti's relation. A single permittivity is a mean over directions, and the single index and the reflectance follow from the mean electronic permittivity. The principal indices are listed lowest first, and the birefringence is their spread.", "Tensors have x along a and y in the plane of a and b, and a Born tensor is that of the atom at its site's listed position, with a row for each direction of the field. An element's sites are numbered in the structure's order.", "The structure's stability wasn't tested in HSE06.", "The remaining notes are on the crystal's structure and ground state.", "The gap of a halide in r²SCAN is typically 25 to 35% too narrow, by our tests."], "values": {"electronic_permittivity": 2.43, "refractive_index": 1.56, "principal_refractive_indices": [1.545, 1.559, 1.571], "birefringence": 0.026, "reflectance_below_the_gap": 0.048, "electronic_polarisability_Å3_per_formula_unit": 12.5, "electronic_permittivity_tensor": [[2.39, 0, 0], [0, 2.43, 0], [0, 0, 2.47]], "born_charges_e": [{"site": "Ba1", "mean": 2.73, "tensor": [[2.66, 0, -0.03], [0, 2.8, 0], [-0.03, 0, 2.72]]}, {"site": "Ba2", "mean": 2.69, "tensor": [[2.54, 0, 0.04], [0, 2.63, 0], [0.05, 0, 2.89]]}, {"site": "Zr", "mean": 4.45, "tensor": [[4.29, 0, 0.19], [0, 4.46, 0], [0.12, 0, 4.61]]}, {"site": "F1", "mean": -1.23, "tensor": [[-1.11, 0, -0.19], [0, -1.22, 0], [-0.18, 0, -1.36]]}, {"site": "F2", "mean": -1.23, "tensor": [[-1.13, 0, 0.11], [0, -1.1, 0], [0.14, 0, -1.47]]}, {"site": "F3", "mean": -1.24, "tensor": [[-1.27, 0.35, 0.03], [0.36, -1.35, -0.01], [0.04, -0.03, -1.1]]}, {"site": "F4", "mean": -1.23, "tensor": [[-1.2, -0.24, 0.17], [-0.27, -1.22, 0.23], [0.17, 0.22, -1.27]]}, {"site": "F5", "mean": -1.23, "tensor": [[-1.15, -0.39, -0.22], [-0.37, -1.21, -0.15], [-0.21, -0.17, -1.32]]}]}, "structure": {"cell": {"a": 9.696, "b": 5.609, "c": 11.921}, "sites": [["Ba", "4c", 0.0547, 0.25, 0.1604], ["Ba", "4c", 0.1389, 0.25, 0.5585], ["Zr", "4c", 0.2574, 0.25, 0.8586], ["F", "4c", 0.3524, 0.25, 0.0254], ["F", "4c", 0.3649, 0.25, 0.692], ["F", "8d", 0.0923, 0.0115, 0.363], ["F", "8d", 0.1428, 0.0153, 0.9621], ["F", "8d", 0.1575, 0.0103, 0.7539]], "relaxed_in": "r²SCAN", "starting_structure": "a calculated one from the Materials Project"}, "ground_state": {"method": "r²SCAN", "program": "dft", "energy_above_hull_meV_per_atom": 0, "magnetic_order": "none"}, "run_times": {"this_property": ["HSE06 single point (44 atoms, 4 k-points): 32 s on 16 vCPUs (AMD EPYC).", "HSE06 DFPT permittivity and Born charges with their ground state (44 atoms, 4 k-points): 18 min on 16 vCPUs (AMD EPYC).", "Together these used 5.0 vCPU-hours."]}}